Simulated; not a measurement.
{"formula": "Cd3(CO3)(SeO3)(OH)2", "space_group": "Pnma", "property": "refractive index and optical absorption", "method": {"name": "r²SCAN+rVV10 by independent particles, moved to HSE06's gap, without excitons, local fields, phonons or spin–orbit coupling", "program": "dft", "known_error": "In our tests on 54 crystals with direct gaps over 1.2 eV, it missed the refractive index measured below the gap by 3% on average, while Abbe numbers were about a quarter too high, and absorption near the edge was often only half the measured."}, "notes": ["The remaining notes are on the crystal's structure and ground state.", "The gap in r²SCAN+rVV10 is typically 20 to 30% too narrow, by our tests."], "values": {"refractive_index_at_long_wavelengths": 1.81, "electronic_permittivity": 3.29, "refractive_index_at_589_nm": 1.84, "refractive_index_at_589_nm_by_polarisation": {"along a": 1.82, "along b": 1.88, "along c": 1.83}, "birefringence_at_long_wavelengths": 0.048, "birefringence_at_589_nm": 0.051, "abbe_number": 42, "onset_of_direct_absorption_at_1_per_μm_eV": 5.32, "onset_above_band_gap_eV": 0.45, "onset_of_direct_absorption_at_10_per_μm_eV": 5.89, "direct_absorption_at_589_nm_per_μm": 0, "efficiency_of_an_ideal_solar_cell_0.5_μm_thick_by_direct_absorption_percent": 0.0}, "structure": {"cell": {"a": 6.519, "b": 10.455, "c": 10.305}, "sites": [["Cd", "4c", 0.2547, 0.25, 0.1237], ["Cd", "8d", 0.0288, 0.5456, 0.3323], ["H", "8d", 0.1391, 0.0087, 0.0927], ["C", "4c", 0.1253, 0.25, 0.8518], ["Se", "4c", 0.2498, 0.25, 0.4751], ["O", "4c", 0.0468, 0.25, 0.7367], ["O", "4c", 0.3828, 0.25, 0.3346], ["O", "8d", 0.0738, 0.1293, 0.4594], ["O", "8d", 0.1622, 0.1435, 0.9095], ["O", "8d", 0.2078, 0.0362, 0.1709]], "relaxed_in": "r²SCAN+rVV10", "starting_structure": "a measured one from the Crystallography Open Database"}, "ground_state": {"method": "r²SCAN+rVV10", "program": "dft", "energy_above_hull_meV_per_atom": 0, "magnetic_order": "none"}, "notes_on_the_results": {"notes": ["Every transition is moved up by 1.24 eV, which makes the least direct gap 4.96 eV, as in HSE06. The band gap in HSE06 is 4.87 eV, and without phonons nothing is absorbed between the two.", "The transition across r²SCAN+rVV10's least direct gap, at Γ, is forbidden or nearly so: its Kane energy 2|p|²/m is under 0.01 eV. The first transition at that point whose mean Kane energy is 1 eV or more lies 1.38 eV higher.", "Direct absorption that is under 1 per μm, but can still matter in a thick piece, begins at the least direct gap of 4.96 eV.", "Some polarisation reaches 1 per μm at 5.27 eV, and at 5.42 eV all of them do, a spread of 0.15 eV. By axis, it is first reached at 5.32 eV along a, 5.42 eV along b and 5.27 eV along c.", "Up to 12 eV, the mean ε₂, smoothed by 0.1 eV, has peaks of 3.3 at 7.8 eV, 2.7 at 10.2 eV and 2.5 at 11.0 eV.", "The onsets share the error of HSE06's gap. In our tests on crystals other than halides to which it gave 4 to 6 eV, HSE06 missed 14 measured band gaps by 0.4 eV on average, nearly always too narrow, and 28 edges of absorption by as much, either way."]}, "run_times": {"this_property": ["HSE06 single point with band energies (60 atoms, 12 k-points, bands at 7 k-points): 73 s on 32 vCPUs (Intel Xeon).", "r²SCAN+rVV10 single point with independent-particle optics (60 atoms, 24 k-points, 12-point k-mesh for the optics, 420 bands, k·p interpolation between the k-points): 65 s on 16 vCPUs (AMD EPYC).", "r²SCAN+rVV10 single point with independent-particle optics (60 atoms, 24 k-points, 1 k-point for the optics, 96 empty bands): 45 s on 16 vCPUs (AMD EPYC).", "Together these used 68 vCPU-minutes."]}}